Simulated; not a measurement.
{"formula": "Ta3Ru2Rh", "space_group": "P4/mmm", "property": "Mössbauer parameters", "of": {"nucleus": "99Ru"}, "method": {"name": "r²SCAN", "program": "dft", "known_error": "In our tests its isomer shifts missed 11 measured ones by 0.06 mm/s on average, of a range of 1.9."}, "notes": ["The parameters are for atoms at rest. Velocities are for the γ ray of 89.4 keV. The coupling is eQVzz, for the excited level's tabulated quadrupole moment Q of +231 mb (Stone, IAEA, INDC(NDS)-0833, 2021).", "The isomer shift is against Ru metal, from the density at the nucleus by a straight line that is fitted to the measured shifts of 11 sites. Four of those are complex ions, which we calculated in salts of our own choice. We haven't compared this nucleus's calculated couplings with measured ones.", "Spin–orbit coupling is left out, which can move the gradients at and beside Ta. In our tests it moved some heavy elements' by next to nothing, and Bi's in Bi₂Se₃ by over half."], "values": {"sites": {"Ru": {"isomer_shift_mm_per_s": 0.04, "quadrupole_coupling_mm_per_s": 0.07, "Vzz_1e21_V_per_m2": 0.88, "asymmetry": 0, "Vzz_axis": "along c"}}}, "structure": {"cell": {"a": 2.995, "c": 10.564}, "sites": [["Ta", "1a", 0, 0, 0], ["Ta", "2g", 0, 0, 0.3258], ["Ru", "2h", 0.5, 0.5, 0.1526], ["Rh", "1d", 0.5, 0.5, 0.5]], "relaxed_in": "r²SCAN", "starting_structure": "a calculated one from the Alexandria database"}, "ground_state": {"method": "r²SCAN", "program": "dft", "energy_above_hull_meV_per_atom": 70, "magnetic_order": "none"}, "notes_on_the_results": {"notes": ["By Löwdin's projections, Ru's d orbitals hold 7.32 electrons, and dxy + dx²−y² − (dxz + dyz)/2 − dz² is −0.03, with z along the axis of Vzz. These counts move charge from anions to cations, so they compare only between sites with like neighbours, and to about 0.03 electron. A positive imbalance makes Vzz more positive, but uneven p orbitals, which aren't counted, often outweigh it."]}, "run_times": {"this_property": ["r²SCAN single point with electric field gradients (6 atoms, 4,332 k-points): 10 s on 16 vCPUs (AMD EPYC).", "r²SCAN single point with electric field gradients (6 atoms, 1,936 k-points): 20 s on 4 vCPUs (AMD EPYC).", "r²SCAN single point (6 atoms, 972 k-points): 19 s on 4 vCPUs (AMD EPYC).", "Together these used 5.3 vCPU-minutes."]}}